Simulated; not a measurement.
{"formula": "CsNiInF6", "space_group": "Imma", "property": "magnetic ground state among collinear orders", "method": {"name": "r²SCAN+U (U = 2.4 eV on Ni)", "program": "dft", "known_error": "On oxides and halides with a U in our tests, it told rightly whether a magnet has a net moment or is an antiferromagnet in 158 of 184, missed measured ordered moments by 0.3 μB on average, and gave an order to 10 of 11 that really have none. Its competing phases and elements may have used any of our builds. Put on one zero, their energies agreed within 0.13 meV per atom in nine of ten, but about one magnetic run in fifty ended in another state."}, "notes": ["The moments are spins alone, and a site's is that within a sphere whose radius is about 0.4 of its atom's shortest bond.", "In our tests on five chlorides and bromides, the gap in r²SCAN with a U was up to 1.5 eV too narrow. We have tested no fluoride, whose gap may be several eV too narrow."], "caution": "Some of these results are doubtful; see the notes after them.", "values": {"magnetic_order": "antiferromagnetic", "kind_of_order_is_decided_in_this_method": true, "net_moment_μB_per_formula_unit": 0.0, "site_moments_μB": {"Ni": [1.74, -1.74]}, "list_of_orders": [{"order": "the ground state's order (spins opposed in all of the Ni–Ni pairs at 3.72 Å and all at 6.57 Å)", "energy_meV_per_magnetic_atom": -13.5}, {"order": "spins opposed in all of the Ni–Ni pairs at 3.72 Å and half at 6.57 Å", "energy_meV_per_magnetic_atom": -13.1}, {"order": "spins opposed in all of the Ni–Ni pairs at 3.72 Å and none at 6.57 Å", "energy_meV_per_magnetic_atom": -12.7}, {"order": "spins opposed in half of the Ni–Ni pairs at 3.72 Å and half at 6.57 Å", "energy_meV_per_magnetic_atom": -6.7}, {"order": "parallel spins", "energy_meV_per_magnetic_atom": 0}]}, "structure": {"cell": {"a": 7.44, "b": 7.725, "c": 10.626}, "sites": [["Cs", "4e", 0, 0.25, 0.5953], ["Ni", "4c", 0.25, 0.25, 0.25], ["In", "4a", 0, 0, 0], ["F", "4e", 0, 0.25, 0.3087], ["F", "4e", 0, 0.25, 0.9192], ["F", "16j", 0.2053, 0.0623, 0.1214]], "relaxed_in": "r²SCAN+U (U = 2.4 eV on Ni)", "starting_structure": "a calculated one from the Alexandria database"}, "ground_state": {"method": "r²SCAN+U", "program": "dft", "energy_above_hull_meV_per_atom": 0}, "notes_on_the_results": {"notes": ["By their coarse meshes of k-points, the list's energies can be several meV off.", "Spins are opposed in all of the Ni–Ni pairs at 3.72 Å. The spins form alternating (101) layers, 3.0 Å apart. The pairs that F bridges at over 140° are Ni–F–Ni at 3.72 Å (143°), all opposed.", "This is the lowest state found from eight collinear starts. The list's distances and energies, per Ni, are from rougher runs with fewer k-points, on the structure relaxed from parallel spins. With the full k-points, and relaxed only where that promised a gain, this state lies 13.5 meV per Ni below parallel spins. Relaxing this order promised next to no gain, so its structure is the one to which the parallel start relaxed. The list leaves out further states, from −0.7 up."]}}